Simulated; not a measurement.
{"material": "amorphous SiO₂/largely crystalline HfO₂ with an oxide layer of 75% In and 25% Mg", "family": "dipole layers between amorphous silica and largely crystalline hafnia", "design": {"dopant": "Mg", "codopant": "In", "share": 75}, "added_cations_1e14_per_cm2": {"In": 5.44, "Mg": 1.81}, "method": "Learned potentials made this structure. NEP89 quenched the two films, and PET-MAD relaxed them, and then, with every mass set to 25 u, melted the middle of the stack at 5000 K, held it at 3200 K for 4.5 ps, cooled it to 1400 K in 9 ps and then to 100 K, and relaxed it. r²SCAN at 500 eV (PAW, Γ point, dipole correction) then relaxed it for up to 12 steps, towards 0.12 eV/Å. Atoms tagged 0 stayed where the potentials put them, and those tagged 2 moved as one body. The undoped stacks' and crystalline oxides' values were calculated beforehand in the DFT code, with the same PAW files. A threshold shift is the vacuum step of a blank, which is the same stack with a layer of HfO₂, less this stack's.", "check_against_measurements": "This method missed its check: for six elements, differences between mean shifts were 0.32 V off, where 0.25 was allowed and predicting no change gives 0.44. That supports a large change's direction, and not its size. The other quantities are unchecked. No measured shift was compared for In.", "limits": "There is no silicon channel, gate metal or fixed charge, and the layer was put at the interface by hand. The potentials have no explicit long-range electrostatics. PET-MAD's energies favour large dipoles more than r²SCAN's do, so it probably exaggerates differences between layers. The slab's free faces can set its gap. The melt's height is fixed by an assumed volume for each oxide, which the added thickness mostly repeats.", "note": "This is one small glass. Its step scatters from glass to glass by 0.6 to 1.2 V, depending on the layer, so only the mean of many is a prediction. A state's shares are as the DFT code divides it among the atoms, and another division would give other shares.", "zero_of_the_shifts": "The blank only adds HfO₂ to HfO₂, which should shift nothing, yet its vacuum step lies 0.26 ± 0.05 V from that of the stack with no layer, for an unknown cause. So the zero of these shifts is unsure by about that much, and those from the blank were mostly more negative than the measured ones.", "threshold_shift_of_all_cells_V": {"mean": -0.276, "standard_error": 0.065, "cells": 128, "mean_from_the_stack_with_no_layer": -0.012}, "r2SCAN": {"vacuum_step_hafnia_less_silica_eV": -1.474, "slab_gap_eV": 3.383, "highest_filled_state_shares": {"O": 0.94, "Si": 0.0, "Hf": 0.02, "Mg": 0.01, "In": 0.03}, "lowest_empty_state_shares": {"O": 0.55, "Si": 0.01, "Hf": 0.09, "Mg": 0.01, "In": 0.33}, "threshold_shift_V": -0.085, "largest_force_left_eV_per_angstrom": 0.304, "dopants": {"In": {"effective_coordination_number": 5.42, "oxygen_bond_angstrom": 2.174, "share_of_its_oxygens_on_Si": 0.2, "share_of_its_oxygens_on_Hf": 0.8}, "Mg": {"effective_coordination_number": 4.28, "oxygen_bond_angstrom": 2.022, "share_of_its_oxygens_on_Si": 0.56, "share_of_its_oxygens_on_Hf": 0.44}}, "Si_O_Si_bridges": 43, "oxygens_on_one_Si": 10, "O_O_bonds": 0}, "structure_from_the_learned_potentials": {"cell_angstrom": [10.5, 10.5, 28.0], "elements": "O O Si O O O O Si Si O O Si O O O Si O O Si Si Si O O Si O O O Si O O Si Si O O O O O Si Si O O O Si Si O O Si O O Si O O O O O O O O O Si O Si Si O O O O Si Si O O Si O Hf O Hf O Hf Hf O O Hf Hf O O O O Hf O O O O O O O Hf O Hf O Hf O Hf O O Hf O O Hf O O O Hf O Hf O O O O O Hf O O O Hf O O O O Hf Hf O Hf Hf Hf O O O Hf O O O O O Hf Mg O In O O O O O In O O O In O In Mg In O In", "tags": "0111010001010011100100100000110011000100101011101110101000011010111101111122111211212222112221121111121221112222222211111211121212211212222112221111111111111111111", "positions_angstrom": [[2.293, 9.936, 6.985], [7.741, 0.62, 9.904], [5.736, 5.627, 12.294], [2.754, 5.329, 10.646], [10.026, 10.475, 7.191], [9.439, 6.474, 12.125], [7.614, 9.796, 5.882], [3.198, 8.731, 6.391], [0.568, 2.601, 8.458], [3.79, 1.565, 12.444], [9.346, 1.275, 5.094], [7.499, 5.439, 15.682], [1.461, 1.271, 8.466], [9.196, 4.045, 5.225], [5.932, 2.548, 11.343], [6.768, 5.867, 9.51], [8.504, 8.364, 13.882], [6.15, 9.936, 8.037], [1.002, 10.329, 7.885], [7.17, 3.518, 11.176], [3.392, 6.002, 7.267], [3.493, 7.612, 7.544], [7.042, 4.623, 12.376], [0.441, 7.893, 5.591], [5.853, 1.203, 6.076], [0.282, 7.858, 7.232], [1.754, 5.787, 7.334], [6.083, 5.442, 6.533], [8.064, 6.766, 9.807], [8.15, 4.911, 17.136], [0.398, 6.431, 8.043], [9.341, 2.633, 6.014], [7.205, 4.303, 9.753], [3.683, 2.836, 10.091], [2.081, 8.043, 5.319], [0.166, 2.857, 6.916], [4.703, 9.292, 5.909], [2.972, 4.155, 9.518], [6.062, 10.117, 6.421], [10.09, 9.16, 5.01], [8.948, 1.187, 14.327], [6.029, 2.026, 8.536], [2.871, 5.415, 12.264], [9.2, 10.286, 5.785], [0.917, 9.492, 9.278], [1.454, 3.791, 9.069], [0.309, 9.623, 10.782], [9.614, 5.577, 7.447], [1.329, 9.207, 11.909], [4.513, 1.802, 11.062], [9.691, 2.409, 9.28], [6.267, 6.156, 7.976], [4.381, 4.686, 12.532], [4.55, 5.86, 6.066], [5.017, 0.446, 10.266], [10.116, 6.56, 5.079], [7.469, 5.895, 5.76], [5.995, 3.833, 6.537], [8.076, 2.392, 6.994], [6.253, 0.566, 9.219], [8.649, 5.78, 14.574], [9.087, 5.544, 5.87], [9.013, 1.504, 10.424], [3.85, 4.76, 8.237], [9.497, 8.662, 10.768], [2.955, 6.836, 13.014], [5.702, 6.172, 10.738], [9.428, 7.079, 10.597], [6.465, 2.39, 7.019], [8.488, 2.63, 11.521], [0.172, 6.551, 9.64], [9.335, 7.002, 13.682], [10.06, 9.693, 15.626], [8.235, 0.788, 18.805], [4.738, 0.502, 20.981], [8.23, 1.764, 22.56], [2.199, 0.041, 14.584], [1.38, 5.787, 18.866], [4.453, 6.731, 15.099], [6.476, 2.915, 22.989], [4.384, 7.113, 17.205], [2.922, 8.486, 17.812], [9.976, 4.35, 21.458], [8.258, 2.168, 17.221], [4.737, 5.752, 20.975], [9.983, 0.473, 22.934], [1.226, 0.507, 20.976], [4.732, 7.011, 22.557], [1.278, 4.634, 17.151], [4.548, 9.77, 17.263], [9.985, 8.165, 22.987], [8.233, 8.48, 21.174], [4.735, 8.479, 21.168], [10.024, 1.88, 19.073], [6.509, 6.689, 15.982], [4.731, 1.764, 22.56], [6.496, 9.862, 19.283], [4.663, 5.798, 18.828], [10.277, 3.438, 15.14], [8.083, 5.922, 18.927], [5.727, 6.667, 13.486], [1.227, 1.765, 22.559], [6.536, 4.511, 19.253], [1.227, 3.231, 21.167], [1.229, 7.015, 22.554], [1.442, 9.884, 17.455], [2.943, 4.569, 19.321], [10.101, 8.829, 17.407], [6.486, 0.474, 22.932], [4.73, 3.226, 21.165], [2.979, 5.722, 22.919], [9.983, 9.602, 21.46], [8.226, 5.757, 20.977], [2.978, 4.345, 21.455], [8.227, 3.23, 21.169], [1.221, 5.755, 20.974], [6.508, 1.897, 19.121], [8.703, 7.473, 17.88], [1.106, 1.932, 16.992], [6.469, 3.168, 17.475], [6.334, 7.004, 19.047], [2.98, 8.162, 22.985], [3.099, 1.846, 18.686], [4.818, 0.688, 18.816], [9.886, 9.833, 19.173], [6.48, 5.722, 22.933], [7.933, 9.895, 17.027], [6.48, 8.164, 22.99], [4.243, 0.314, 15.427], [6.486, 9.597, 21.463], [8.238, 0.507, 20.978], [1.317, 0.851, 18.822], [8.062, 10.036, 14.919], [6.478, 4.349, 21.459], [6.898, 3.963, 15.297], [9.978, 2.916, 22.987], [2.98, 0.473, 22.927], [8.232, 7.012, 22.561], [2.979, 2.914, 22.985], [3.071, 9.842, 19.373], [1.06, 7.383, 17.596], [1.232, 8.482, 21.163], [9.976, 5.723, 22.929], [2.983, 9.598, 21.46], [3.467, 3.085, 13.548], [0.376, 7.022, 14.313], [1.126, 5.071, 14.906], [10.157, 0.596, 11.085], [5.257, 1.622, 16.956], [6.057, 10.379, 14.754], [4.778, 4.346, 17.401], [3.457, 2.217, 15.26], [1.935, 8.608, 13.721], [2.987, 7.083, 19.253], [1.913, 4.335, 13.031], [3.541, 8.511, 15.182], [0.511, 1.098, 15.142], [3.195, 5.238, 15.308], [6.479, 8.451, 17.614], [8.482, 3.09, 14.319], [10.03, 3.346, 17.413], [9.966, 4.906, 19.225], [3.009, 3.262, 17.01]]}, "structure_after_r2SCAN": {"cell_angstrom": [10.5, 10.5, 28.0], "elements": "O O Si O O O O Si Si O O Si O O O Si O O Si Si Si O O Si O O O Si O O Si Si O O O O O Si Si O O O Si Si O O Si O O Si O O O O O O O O O Si O Si Si O O O O Si Si O O Si O Hf O Hf O Hf Hf O O Hf Hf O O O O Hf O O O O O O O Hf O Hf O Hf O Hf O O Hf O O Hf O O O Hf O Hf O O O O O Hf O O O Hf O O O O Hf Hf O Hf Hf Hf O O O Hf O O O O O Hf Mg O In O O O O O In O O O In O In Mg In O In", "tags": "0111010001010011100100100000110011000100101011101110101000011010111101111122111211212222112221121111121221112222222211111211121212211212222112221111111111111111111", "positions_angstrom": [[2.293, 9.936, 6.985], [7.746, 0.676, 9.933], [5.714, 5.862, 12.095], [2.778, 5.39, 10.494], [10.026, 10.475, 7.191], [9.542, 6.266, 11.936], [7.614, 9.796, 5.882], [3.198, 8.731, 6.391], [0.568, 2.601, 8.458], [4.107, 1.598, 12.605], [9.346, 1.275, 5.094], [7.592, 4.742, 15.194], [1.461, 1.271, 8.466], [9.196, 4.045, 5.225], [6.018, 2.649, 11.271], [6.85, 5.927, 9.446], [8.47, 7.849, 13.823], [6.15, 9.936, 8.037], [1.002, 10.329, 7.885], [7.211, 3.664, 11.169], [3.392, 6.002, 7.267], [3.493, 7.612, 7.544], [7.011, 4.858, 12.255], [0.441, 7.893, 5.591], [5.853, 1.203, 6.076], [0.282, 7.858, 7.232], [1.754, 5.787, 7.334], [6.083, 5.442, 6.533], [8.129, 6.852, 9.7], [8.251, 4.387, 16.707], [0.398, 6.431, 8.043], [9.341, 2.633, 6.014], [7.315, 4.375, 9.717], [3.672, 2.839, 10.197], [2.081, 8.043, 5.319], [0.166, 2.857, 6.916], [4.703, 9.292, 5.909], [2.99, 4.126, 9.492], [6.062, 10.117, 6.421], [10.09, 9.16, 5.01], [9.257, 0.745, 13.86], [6.029, 2.026, 8.536], [2.862, 5.391, 12.094], [9.2, 10.286, 5.785], [0.896, 9.51, 9.296], [1.476, 3.767, 9.058], [0.304, 9.639, 10.812], [9.614, 5.577, 7.447], [1.278, 9.254, 11.989], [4.616, 1.841, 11.115], [9.693, 2.456, 9.302], [6.267, 6.156, 7.976], [4.444, 4.826, 12.373], [4.55, 5.86, 6.066], [5.061, 0.477, 10.305], [10.116, 6.56, 5.079], [7.469, 5.895, 5.76], [5.995, 3.833, 6.537], [8.076, 2.392, 6.994], [6.264, 0.574, 9.223], [8.811, 5.158, 14.195], [9.087, 5.544, 5.87], [9.019, 1.553, 10.444], [3.85, 4.76, 8.237], [9.506, 8.649, 10.831], [2.836, 6.767, 12.875], [5.71, 6.316, 10.54], [9.477, 7.08, 10.537], [6.465, 2.39, 7.019], [8.522, 2.72, 11.581], [0.241, 6.583, 9.624], [9.373, 6.559, 13.53], [10.421, 9.275, 15.091], [8.407, 0.341, 18.427], [4.912, 0.02, 20.554], [8.404, 1.282, 22.133], [2.584, -0.296, 14.4], [1.532, 5.384, 18.471], [4.486, 6.404, 14.809], [6.65, 2.433, 22.562], [4.896, 7.011, 16.87], [3.037, 8.126, 17.281], [10.15, 3.868, 21.031], [8.435, 1.693, 16.862], [4.911, 5.27, 20.549], [10.157, -0.008, 22.507], [1.4, 0.026, 20.55], [4.906, 6.53, 22.13], [1.393, 4.268, 16.77], [4.444, 9.603, 16.644], [10.159, 7.683, 22.56], [8.407, 7.998, 20.747], [4.908, 7.997, 20.742], [10.158, 1.431, 18.752], [6.491, 5.864, 15.363], [4.904, 1.282, 22.133], [6.619, 9.389, 18.805], [4.912, 5.459, 18.434], [10.509, 2.96, 14.751], [8.277, 5.442, 18.489], [5.564, 7.002, 13.175], [1.401, 1.283, 22.132], [6.773, 4.042, 18.864], [1.4, 2.75, 20.74], [1.403, 6.533, 22.127], [1.502, 9.48, 17.103], [3.114, 4.116, 18.879], [10.22, 8.416, 16.932], [6.66, -0.008, 22.505], [4.903, 2.744, 20.738], [3.153, 5.24, 22.492], [10.156, 9.12, 21.034], [8.399, 5.276, 20.55], [3.152, 3.863, 21.028], [8.401, 2.749, 20.742], [1.395, 5.273, 20.547], [6.649, 1.417, 18.712], [8.758, 7.01, 17.325], [1.244, 1.538, 16.713], [6.67, 2.737, 17.132], [6.6, 6.548, 18.765], [3.154, 7.68, 22.558], [3.247, 1.413, 18.417], [4.922, 0.231, 18.358], [9.984, 9.344, 18.759], [6.654, 5.24, 22.506], [8.198, 9.484, 16.586], [6.654, 7.682, 22.564], [4.456, 0.358, 14.937], [6.659, 9.116, 21.036], [8.412, 0.025, 20.552], [1.449, 0.416, 18.455], [8.226, 9.724, 14.522], [6.652, 3.867, 21.033], [7.151, 3.228, 14.827], [10.151, 2.434, 22.56], [3.154, -0.009, 22.501], [8.405, 6.53, 22.134], [3.153, 2.432, 22.558], [3.266, 9.387, 18.952], [1.065, 6.99, 17.363], [1.406, 8.0, 20.736], [10.15, 5.242, 22.502], [3.157, 9.116, 21.033], [3.702, 3.257, 13.57], [0.356, 6.616, 14.234], [1.23, 4.709, 14.656], [10.15, 0.626, 11.081], [5.358, 1.354, 16.571], [6.299, 10.204, 14.344], [5.014, 4.032, 17.028], [3.415, 2.093, 15.069], [1.708, 8.356, 13.764], [3.2, 6.593, 18.648], [2.0, 4.182, 12.756], [3.0, 7.643, 15.306], [0.826, 0.813, 14.758], [3.392, 4.805, 14.948], [6.757, 7.974, 17.237], [8.796, 2.611, 13.749], [10.163, 2.897, 17.029], [10.126, 4.433, 18.811], [3.17, 2.94, 16.908]]}, "run_times": ["melt and quench of 2 cells with the learned potential PET-MAD, 64 runs (163 atoms): 2,043 to 5,865 s each on 4 vCPUs (AMD EPYC, Intel Xeon).", "r²SCAN relaxation, 128 runs (163 atoms): 87 to 713 s each on 16 vCPUs (AMD EPYC, Intel Xeon).", "HSE06 single point, 4 runs (163 atoms): 634 to 851 s each on 16 vCPUs (AMD EPYC, Intel Xeon)."]}